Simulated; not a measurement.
{"formula": "K3OI", "space_group": "Pm-3m", "property": "refractive index and optical absorption", "method": {"name": "r²SCAN+rVV10 by independent particles, moved to HSE06's gap, without excitons, local fields, phonons or spin–orbit coupling", "program": "dft", "known_error": "In our tests on 54 crystals with direct gaps over 1.2 eV, it missed the refractive index measured below the gap by 3% on average, while Abbe numbers were about a quarter too high, and absorption near the edge was often only half the measured."}, "notes": ["If p, d or f levels of I form a band edge, spin–orbit coupling mixes them, which can brighten a weak or forbidden transition, though not one that parity forbids.", "The onsets share the error of HSE06's gap. In our tests on 150 semiconductors to which it gave 1 to 4 eV, HSE06 missed the measured gap by 0.3 eV on average, and was up to about 1 eV too narrow in ionic ones.", "The remaining notes are on the crystal's structure and ground state.", "The gap in r²SCAN+rVV10 is typically 20 to 30% too narrow, by our tests."], "caution": "Some of these results are doubtful; see the notes after them.", "values": {"refractive_index_at_long_wavelengths": 1.73, "electronic_permittivity": 2.99, "refractive_index_at_589_nm": 1.8, "abbe_number": null, "onset_of_direct_absorption_at_1_per_μm_eV": 2.42, "onset_above_band_gap_eV": 0.04, "onset_of_direct_absorption_at_10_per_μm_eV": 4.78, "direct_absorption_at_589_nm_per_μm": 0, "efficiency_of_an_ideal_solar_cell_0.5_μm_thick_by_direct_absorption_percent": 12.8}, "structure": {"cell": {"a": 5.25}, "sites": [["K", "3c", 0, 0.5, 0.5], ["O", "1b", 0.5, 0.5, 0.5], ["I", "1a", 0, 0, 0]], "relaxed_in": "r²SCAN+rVV10", "starting_structure": "a measured one from the Crystallography Open Database"}, "ground_state": {"method": "r²SCAN+rVV10", "program": "dft", "energy_above_hull_meV_per_atom": 0, "magnetic_order": "none"}, "notes_on_the_results": {"notes": ["Every transition is moved up by 0.79 eV, which makes the least direct gap 2.37 eV, as in HSE06. That is also its band gap.", "The transition across r²SCAN+rVV10's least direct gap, at Γ, is weak: its Kane energy 2|p|²/m is 0.95 eV, as a mean over polarisations. That is summed over the 3 transitions within about 0.03 eV of the lowest. The first transition at that point whose mean Kane energy is 1 eV or more lies 2.69 eV higher.", "Up to 9 eV, the mean ε₂, smoothed, has peaks of 1.6 at 5.4 eV and 5.5 at 8.6 eV.", "The index rises by 0.0672 from 656 to 486 nm, for an Abbe number of 11.9, which doesn't count, since the crystal absorbs at or near those wavelengths.", "Sunlight (AM1.5G) offers 7.8 mA/cm² above the band gap of 2.37 eV, of which a film 500 nm thick on a mirror, with no reflection at its front, absorbs 6.7. With only the radiative loss of a perfect absorber with that gap, a film's efficiency would be 12.8%.", "The remaining notes are on the crystal's structure and ground state.", "Learned potentials relaxed some other structures of this formula and put them higher, and DFT didn't calculate them, so one may still be lower."]}, "run_times": {"this_property": ["HSE06 single point with band energies (5 atoms, 54 k-points, bands at 2 k-points): 9 s on 16 vCPUs (AMD EPYC).", "r²SCAN+rVV10 single point with independent-particle optics, 2 runs (5 atoms, 108 k-points): 7 s (1 k-point for the optics, 10 empty bands) and 17 s (27 empty bands) on 4 vCPUs (AMD EPYC).", "Together these used 4.0 vCPU-minutes."]}}